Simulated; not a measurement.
{"formula": "KO2", "space_group": "Immm", "property": "relaxed structure and ground state", "method": {"name": "B3LYP", "program": "dft", "in_general": "The crystal is relaxed with density functional theory in a plane-wave PAW code, using B3LYP, a hybrid functional that was fitted to molecules, with a fifth of exact exchange, with spin. DFT starts from a learned potential's guess (PET-MAD or PET-OMat) where that lies near the starting structure, and from the starting structure too where the guess goes far. A few collinear magnetic orders are tried wherever a moment survives, and the relaxation keeps the starting symmetry unless such an order lowers it. All this is at 0 K, for perfectly ordered crystals, without zero-point energy, spin–orbit coupling, a Hubbard U or long-range dispersion forces. Here r²SCAN relaxes each crystal first and searches its magnetic orders. B3LYP then relaxes it again on a coarser k-mesh, and its energy is corrected to the usual mesh by the change that r²SCAN shows between the two. In HSE06, where we tested it, that leaves an error of about 2 meV per atom in an insulator, and up to 20 in a metal. Where both functionals give a crystal no moments and a gap of over 0.15 eV, and r²SCAN shows that the coarser mesh displaces its structure, that is corrected in the same way."}, "caution": "Some of these results are doubtful; see the notes after them.", "values": {"volume_Å3_per_atom": 18.15, "density_g_per_cm3": 2.17, "formation_energy_eV_per_atom": -0.919, "band_gap_eV": 2.45, "least_direct_gap_eV": 2.76, "magnetic_order": "antiferromagnetic", "net_spin_moment_μB_per_formula_unit": 0.0, "largest_atomic_spin_moment_μB": 0.31}, "structure": {"cell": {"a": 3.813, "b": 4.146, "c": 6.891}, "sites": [["K", "2a", 0, 0, 0], ["O", "4i", 0, 0, 0.4035]], "relaxed_in": "B3LYP", "starting_structure": "a measured one from the Crystallography Open Database", "before_relaxation": {"space_group": "I4/mmm", "cell": {"a": 4.033, "c": 6.699}, "sites": [["K", "2a", 0, 0, 0], ["O", "4e", 0, 0, 0.4045]]}}, "measured": ["Measured at an unlisted temperature, in space group I4/mmm: a = 4.033 Å and c = 6.699 Å (Abrahams and Kalnajs, Acta Crystallographica 8, 503, 1955; COD 2310803). The relaxed volume is the same. The relaxed crystal is less symmetric than the measured one: its cell's shape differs by strains of up to 5.6%."], "notes_on_the_results": {"notes": ["Relaxed KO₂: space group Immm, 3 atoms in the primitive cell, 18.15 Å³ per atom, 2.17 g/cm³", "The crystal began in space group I4/mmm with 3 atoms in the primitive cell, and lost some of that symmetry.", "Neighbours: K has 10 O (2 at 2.78 and 8 at 2.89 Å). O has 1 O at 1.33 Å and 5 K (1 at 2.78 and 4 at 2.89 Å). The shortest K–K distance is 3.81 Å.", "Formation energy: −0.919 eV per atom, from bcc K (space group Im-3m) and O₂ molecules.", "Magnetism: antiferromagnetic, with no net moment. Spins are parallel out to 1.33 Å, and opposed in half of the O–O pairs at 3.52 Å and in all at 3.81 Å. The moments within atomic spheres, whose radii are about 0.4 of each atom's shortest bond and so grow with it, are O ±0.31 μB. r²SCAN searched the magnetic orders from five collinear starts, and its best with opposed spins was then relaxed in B3LYP, as were parallel spins. In B3LYP it lies 0.8 meV per O below them, which is too little to rank them. r²SCAN ranked the orders without a gap, which changes the couplings, so an order that wasn't tried in B3LYP may lie lower. In r²SCAN itself, the best order with opposed spins lies 3.2 meV per O above parallel spins.", "r²SCAN had relaxed the crystal to 16.80 Å³ per atom.", "The first relaxation, in r²SCAN, ended with no gap, so B3LYP was also started from the starting structure. That start ended within 4 meV per atom of the first, which is too near to rank them on these k-meshes. The first one's result is given.", "Band gap (B3LYP): 2.45 eV, indirect. The least direct gap is 2.76 eV. That is in the zone of the magnetic cell, which is twice as large as the crystal's primitive cell and folds its bands. On this structure r²SCAN's gap is 0.49 eV, and its least direct gap is 0.79 eV."]}, "run_times": {"this_calculation": ["r²SCAN single point, 28 runs: from 3 s (3 atoms, 200 k-points, spin-polarised) to 32 s (6 atoms, 2,304 k-points, spin-polarised) on 4 vCPUs, summing to 4.3 min.", "r²SCAN single point, 3 runs (6 atoms, spin-polarised): from 7 s (960 k-points) to 17 s (980 k-points) on 16 vCPUs (AMD EPYC), summing to 38 s.", "r²SCAN relaxation, 5 runs (spin-polarised): from 6 s (3 atoms, 800 k-points, 6 steps) to 49 s (3 atoms, 4,500 k-points, 5 steps) on 4 vCPUs, summing to 2.2 min.", "B3LYP single point, 4 runs (6 atoms, spin-polarised): from 22 s (64 k-points) to 74 s (256 k-points) on 16 vCPUs, summing to 2.4 min.", "B3LYP relaxation, 3 runs (6 atoms, spin-polarised): from 52 s (108 k-points, 6 steps) to 1.9 min (256 k-points, 6 steps) on 16 vCPUs (AMD EPYC), summing to 4.5 min.", "B3LYP single point (3 atoms, 6×6×6 k-mesh, spin-polarised): 21 s on 16 vCPUs (Intel Xeon).", "B3LYP relaxation (3 atoms, 6×6×6 k-mesh, spin-polarised, 5 steps): 42 s on 16 vCPUs (AMD EPYC).", "r²SCAN single point with band energies, 2 runs (6 atoms, 960 k-points, spin-polarised): 14 s (bands at 26 k-points) and 16 s (bands at 282 k-points) on 16 vCPUs (AMD EPYC).", "B3LYP single point with band energies (6 atoms, 64 k-points, bands at 3 k-points, spin-polarised): 11 s on 16 vCPUs (AMD EPYC).", "Together these used 2.9 vCPU-hours."]}}